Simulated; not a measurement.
{"formula": "ThSi2", "space_group": "P6/mmm", "property": "relaxed structure and ground state", "method": {"name": "PBEsol", "program": "dft", "in_general": "The crystal is relaxed with density functional theory in a plane-wave PAW code, using PBEsol, a GGA functional, with spin. DFT starts from a learned potential's guess (PET-MAD or PET-OMat) where that lies near the starting structure, and from the starting structure too where the guess goes far. A few collinear magnetic orders are tried wherever a moment survives, and the relaxation keeps the starting symmetry unless such an order lowers it. All this is at 0 K, for perfectly ordered crystals, without zero-point energy, spin–orbit coupling, a Hubbard U or long-range dispersion forces.", "caveats": ["Real samples usually lack some of their Si. This is the ideal structure, with none missing."]}, "notes": ["Thorium has no stable isotope, so this crystal is radioactive."], "structure": {"cell": {"a": 4.092, "c": 4.119}, "sites": [["Th", "1a", 0, 0, 0], ["Si", "2d", "1/3", "2/3", 0.5]], "relaxed_in": "PBEsol", "starting_structure": "a measured one from the Crystallography Open Database", "before_relaxation": {"space_group": "P6/mmm", "cell": {"a": 4.136, "c": 4.126}, "sites": [["Th", "1a", 0, 0, 0], ["Si", "2d", "1/3", "2/3", 0.5]]}}, "values": {"volume_Å3_per_atom": 19.91, "density_g_per_cm3": 8.01, "formation_energy_eV_per_atom": -0.679, "band_gap_eV": 0.0, "magnetic_order": "none"}, "measured": ["Measured at an unlisted temperature: a = 4.136 Å and c = 4.126 Å (Brown, Acta Crystallographica 14, 860, 1961; COD 2310354). The relaxed volume is 2.3% smaller."], "notes_on_the_results": {"notes": ["Relaxed ThSi₂: space group P6/mmm, 3 atoms in the primitive cell, 19.91 Å³ per atom, 8.01 g/cm³", "Neighbours: Th has 12 Si at 3.13 Å. Si has 3 Si at 2.36 Å and 6 Th at 3.13 Å.", "Formation energy: −0.679 eV per atom, from fcc Th (space group Fm-3m) and Si (space group Fd-3m).", "Magnetism: no moments. No lower state came from starting with parallel or opposed spins.", "Band gap (PBEsol): none, so it is a metal. The density of states at the Fermi level, averaged over about 0.1 eV, is 0.48 per eV per atom."]}, "run_times": {"this_calculation": ["PBEsol single point, 11 runs: from 3 s (3 atoms, 810 k-points, light settings) to 6 s (6 atoms, 500 k-points, spin-polarised, light settings) on 4 vCPUs (Intel Xeon), summing to 48 s.", "PBEsol relaxation, 2 runs (3 atoms): 8 s (9×9×9 k-mesh, 6 steps) and 11 s (16×16×16 k-mesh, 5 steps) on 4 vCPUs (Intel Xeon).", "PBEsol single point with band energies (3 atoms, 10×10×10 k-mesh, bands at 278 k-points): 6 s on 4 vCPUs (Intel Xeon).", "Together these used 4.9 vCPU-minutes."]}}